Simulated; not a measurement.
{"formula": "Ga7BN8", "space_group": "Cm", "property": "surface energy and band edges", "of": {"face": "(0 0 1)", "terminations": ["N, with Ga2N at 0.18 Å beneath it as cut", "GaBN2, with Ga2N2 at 0.83 Å beneath it as cut"]}, "method": {"name": "r²SCAN on a slab, with HSE06 for the band edges that are marked so", "program": "dft", "known_error": "In our tests on ten faces, ionisation energies were on average 0.4 eV off in HSE06 and 0.8 in r²SCAN, and up to 1.1 and 1.7 too low (MgO), and seven faces' affinities 0.3 and 0.4 eV off on average, and up to 0.9 and 1.2; the surface energy is untested."}, "notes": ["The band edges are the crystal's own, and leave out the face's states in the gap, which either side may hold.", "The cut breaks 9.5 Ga–N (1.89 to 1.95 Å) and 3.2 B–N (1.67 Å) bonds per nm², for the two new faces together.", "The slab's two sides differ, so its energy and stress are their means, and any pair of numbers is in the order of the terminations.", "The slab is bare and stoichiometric. A learned potential (PET-OMat) chose its cut and starting positions, from which r²SCAN relaxed it, with its middle held. A reconstruction may have been missed.", "The remaining notes are on the crystal's structure and ground state.", "The gap in r²SCAN is typically 20 to 30% too narrow, by our tests."], "caution": "Some of these results are doubtful; see the notes after them.", "structure": {"cell": {"a": 10.127, "b": 6.215, "c": 7.377, "beta": 133.1}, "sites": [["Ga", "2a", 0, 0, 0], ["Ga", "2a", 0.0972, 0, 0.6761], ["Ga", "2a", 0.5184, 0, 0.0025], ["Ga", "4b", 0.2661, 0.2506, 0.5136], ["Ga", "4b", 0.3446, 0.2446, 0.1737], ["B", "2a", 0.5934, 0, 0.6744], ["N", "2a", 0.3287, 0, 0.0038], ["N", "2a", 0.4301, 0, 0.6711], ["N", "2a", 0.792, 0, 0.9683], ["N", "2a", 0.9101, 0, 0.6752], ["N", "4b", 0.0777, 0.2775, 0.5267], ["N", "4b", 0.1548, 0.2452, 0.1754]], "relaxed_in": "r²SCAN", "starting_structure": "an ordered model of a disordered alloy, made by putting other elements into a structure from the Materials Project or the Crystallography Open Database and relaxing it with the learned potential PET-OMat", "slab": {"atoms": 48, "thickness_A": 16.2, "surface_cell": {"a": 5.94, "b": 5.94, "gamma": 116.9}}}, "values": {"mean_surface_energy_J_per_m2": 1.54, "ionisation_energy_eV": [5.77, 6.16], "electron_affinity_eV": [3.23, 3.62], "ionisation_energy_hse06_eV": [6.17, 6.61], "electron_affinity_hse06_eV": [2.77, 3.21], "empty_surface_states_below_conduction_bottom_eV": 0.29, "mean_tensile_surface_stress_averaged_over_directions_N_per_m": -1.0, "outer_atoms_move_out_from_slab_middle_A": [{"N": -0.31}, {"N": {"least": -0.22, "greatest": 0.14}, "B": -0.48, "Ga": -0.19}]}, "ground_state": {"method": "r²SCAN", "program": "dft", "energy_above_hull_meV_per_atom": 136, "magnetic_order": "none"}, "notes_on_the_results": {"notes": ["The surface stress isn't converged with thickness: a thinner slab gives -0.7 N/m."]}, "run_times": {"this_property": ["The learned potential PET-OMat, first guess at the structure, which DFT may not use (16 atoms): 9 s on 4 vCPUs (AMD EPYC).", "The learned potential PET-OMat, screening and relaxations of candidate slabs, 4 runs (at most 128 atoms): from 1.8 min (1 face) to 9.1 min (14 faces) on 16 vCPUs, summing to 16 min.", "r²SCAN single point, 13 runs: from 10 s (64 atoms, 4 k-points, cell with vacuum) to 1.9 min (64 atoms, 81 k-points, cell with vacuum) on 16 vCPUs (AMD EPYC), summing to 7.8 min.", "r²SCAN single point, 6 runs: from 8 s (16 atoms, 80 k-points) to 25 s (32 atoms, 16 k-points, cell with vacuum) on 4 vCPUs (AMD EPYC), summing to 85 s.", "r²SCAN relaxation in a fixed cell, 6 runs (cell with vacuum): from 12 s (32 atoms, 9 k-points, 5 steps) to 76 s (96 atoms, 6 k-points, 9 steps) on 16 vCPUs (AMD EPYC), summing to 3.9 min.", "r²SCAN single point with band energies, 3 runs (cell with vacuum): from 28 s (48 atoms, 16 k-points, bands at 24 k-points) to 99 s (96 atoms, 9 k-points, bands at 20 k-points) on 16 vCPUs (AMD EPYC), summing to 3.2 min.", "r²SCAN single point with band energies, 2 runs (16 atoms, bands at 1 k-point): 6 s (45 k-points) and 10 s (63 k-points) on 4 vCPUs (AMD EPYC).", "HSE06 single point (16 atoms, 63 k-points): 19 s on 16 vCPUs (AMD EPYC).", "HSE06 single point, 3 runs (cell with vacuum): from 1.8 min (32 atoms, 9 k-points) to 15 min (64 atoms, 4 k-points) on 16 vCPUs (AMD EPYC), summing to 29 min.", "Together these used 16 vCPU-hours.", "These runs were for 4 cuts of its faces together."]}}